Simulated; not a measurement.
{"material": "Pm-3m Ti₃AlN(100) on Pm-3m RuAl(100)", "family": "joints between two conductors", "design": {"substrate": "RuAl", "film": "Ti3AlN", "fit": 1}, "method": "One abrupt interface between two stoichiometric slabs in vacuum, at 0 K, with the film strained to the substrate. Indices are on the axes of each space group's standard setting. Each crystal was relaxed beforehand in r²SCAN+rVV10 in VASP. The learned potential PET-MAD ranked its faces and endings, and with D3 chose the arrangement, and but for magnetic metals and some other magnets set the film's thinning and inner displacements and each slab's far face, which DFT holds as they are. r²SCAN+rVV10 in our DFT code (PAW, 480 eV, dipole correction) relaxed up to 6 Å on each side of the interface, and the same atoms of each slab alone, for up to three pairs of endings. The values are those of the pair with the highest work of separation less the cost of its two cuts, which is the potential's less what the bare slabs gain in DFT.", "check_against_measurements": {"summary": "The works were compared with published values for 30 pairs. The 6 pairs of solid elements, whose values rest on estimated surface energies, were 0.27 J/m² off (root mean square), but the 24 of a metal on a carbide, nitride or boride, mostly measured as liquid drops and then raised by 28% (the median by which the solid metals' calculated surface energies exceed their liquids' measured surface tensions), were 1.3 J/m² too high on average, and their differences hardly beat predicting none (1.15 against 1.26 J/m²). The work functions of 41 faces, nearly all of elements, were 0.31 eV off, and 0.11 eV too low on average. Works between other compounds, and the distance, are unchecked. About a fifth of the library was added after this comparison: most of its magnets, ordered alloys and semimetals, every crystal of over 24 atoms, and those with Pr, Nd or a noble gas.", "properties": {"work of separation": {"bar": "missed, with an error in a change of 1.18 J/m², against a bar of 0.45 and 1.44 for predicting no change", "least_change_taken_as_resolved": "1.45 J/m²"}, "contact potential": {"bar": "missed, with an error in a change of 0.41 eV, against a bar of 0.30 and 0.82 for predicting no change", "least_change_taken_as_resolved": "0.45 eV"}}}, "warnings": ["Nothing tests how far the two crystals would react in time, or whether this interface could be grown. Other faces, endings or oxygen contents can give very different values."], "substrate": {"formula": "RuAl", "space_group": "Pm-3m", "lattice_lengths_A": [2.979, 2.979, 2.979], "face": "(100)", "cells_in_the_ending": 1, "outer_planes_before_relaxing": "Ru, Al at 1.5 Å, Ru at 3.0 Å", "on_the_relaxed_bare_face": "each element's outermost atom lies at a depth of 0.0 Å for Ru and 1.5 Å for Al", "bare_work_function_eV": 4.56}, "film": {"formula": "Ti3AlN", "space_group": "Pm-3m", "lattice_lengths_A": [4.11, 4.11, 4.11], "face": "(100)", "cells_in_the_ending": 1, "outer_planes_before_relaxing": "TiAl, Ti₂N at 2.1 Å", "on_the_relaxed_bare_face": "each element's outermost atom lies at a depth of 0.0 Å for Ti, 0.1 Å for Al and 2.0 Å for N", "note": "The lattice lengths are the unstrained crystal's, and the bare levels the strained film's.", "bare_work_function_eV": 3.93}, "fit": "1 cell of Ti₃AlN(100) on 2 of RuAl(100), with [001] along [011], in 17.7 Å² and 31 atoms; the film is strained by +2.5% and +2.5% in the plane and −2.2% along its normal", "values": {"work_of_separation_J_per_m2": 7.48, "shortest_distance_across_A": 2.5, "contact_potential_eV": -0.63}, "standard_errors": {}, "definitions": {"work_of_separation_J_per_m2": "The energy to part the interface into two relaxed slabs, with the film still strained.", "shortest_distance_across_A": "The shortest distance between an atom of the substrate and one of the film.", "contact_potential_eV": "The film's work function less the substrate's, on the bare faces that join."}, "search": ["the learned potential PET-MAD, with D3's dispersion, relaxed 32 placings of 4 pairs of endings, and has a work of separation of 7.57 J/m² for this one", "RuAl ends, before relaxing and in one cell of its face, in Ru, Al at 1.5 Å, Ru at 3.0 Å", "Ti₃AlN ends, before relaxing and in one cell of its face, in TiAl, Ti₂N at 2.1 Å"], "other_endings": ["in the same DFT with Ti₃AlN ending in Ti₂N, TiAl at 2.1 Å, which ranks 0.72 J/m² behind: contact potential −0.70 eV and work of separation 6.79 J/m², with a bare work function of 3.86 eV for Ti₃AlN and N–Ru nearest across (its joined cell's furthest atom, of Ti, moved 0.24 Å)"], "bonding": "shortest distance across 2.50 Å (Ti–Ru, the film's atom first); contacts within 1.17 times their covalent radii and 0.7 Å of both atoms' shortest: Ti–Ru 22.5 per nm² at 2.50 Å, Al–Ru 22.5 per nm² at 2.54 Å, Ti–Al 5.6 per nm² at 2.92 Å", "structure": {"cell_A": [[2.979, 2.979, 0.0], [-2.979, 2.979, 0.0], [0.0, 0.0, 35.84]], "symbols": "Al Ru Al Ru Al Ru Al Ru Al Ru Al Ru Al Ru Al Ru Ti Ti N Ti Al Ti Ti N Ti Al Ti Ti N Ti Al", "substrate_atoms": 16, "positions_from_the_learned_potential_A": [[1.49, 1.49, 7.04], [0.0, 5.96, 8.3], [-1.49, 4.47, 9.86], [0.0, 5.96, 11.31], [-1.49, 4.47, 12.79], [-0.0, 5.96, 14.28], [-1.49, 4.47, 15.73], [-0.0, 5.96, 17.28], [-1.49, 1.49, 7.04], [0.0, 2.98, 8.3], [-1.49, 1.49, 9.86], [0.0, 2.98, 11.31], [1.49, 4.47, 12.8], [-0.0, 2.98, 14.28], [1.49, 4.47, 15.7], [-0.0, 2.97, 17.27], [0.01, 5.95, 28.48], [0.0, 2.97, 28.48], [1.5, 4.46, 28.8], [1.49, 4.46, 26.67], [-1.48, 4.46, 26.67], [0.0, 5.95, 24.65], [0.01, 2.97, 24.65], [-1.48, 1.48, 24.67], [1.49, 4.46, 22.67], [-1.48, 4.46, 22.68], [0.0, 5.95, 20.71], [0.0, 2.97, 20.71], [1.49, 4.46, 20.65], [1.49, 4.47, 18.63], [-1.49, 4.47, 18.68]], "relaxed_positions_A": [[1.49, 1.49, 7.04], [0.0, 5.96, 8.3], [-1.49, 4.47, 9.86], [0.0, 5.96, 11.31], [-1.49, 4.47, 12.8], [0.0, 5.96, 14.28], [-1.49, 4.47, 15.75], [0.0, 5.95, 17.29], [-1.49, 1.49, 7.04], [0.0, 2.98, 8.3], [-1.49, 1.49, 9.86], [0.0, 2.98, 11.31], [1.49, 4.47, 12.79], [0.0, 2.98, 14.28], [1.49, 4.47, 15.72], [0.0, 2.98, 17.29], [0.0, 5.95, 28.51], [0.0, 2.97, 28.51], [1.49, 4.46, 28.83], [1.49, 4.46, 26.69], [-1.49, 4.46, 26.7], [0.0, 5.95, 24.68], [0.0, 2.97, 24.68], [-1.49, 1.49, 24.7], [1.49, 4.46, 22.7], [-1.49, 4.46, 22.69], [0.0, 5.95, 20.74], [0.0, 2.98, 20.74], [1.49, 4.47, 20.66], [1.49, 4.47, 18.64], [-1.49, 4.47, 18.71]], "largest_force_eV_per_A": 0.031}, "run_times": ["structure search with the learned potential PET-MAD and D3 (31 atoms): 59 s on 16 vCPUs (AMD EPYC).", "r²SCAN+rVV10 relaxation of a slab in our DFT code, 5 runs (15 to 31 atoms): 17 to 46 s each on 16 vCPUs (Intel Xeon).", "r²SCAN+rVV10 single point of a slab in our DFT code, 5 runs (15 to 31 atoms): 12 to 47 s each on 16 vCPUs (Intel Xeon)."]}